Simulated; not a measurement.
{"formula": "ZnPdF6", "space_group": "R-3", "property": "band gap under pressure", "method": {"name": "r²SCAN, from cells of slightly less and more volume with the shape and atoms relaxed, at 0 K", "program": "dft", "known_error": "In our tests of r²SCAN on nine mostly stiff crystals without moments, the gap's dE/d ln V was on average 1.0 eV from the measured one and its dE/dP 7 meV per GPa, though a soft crystal's error per GPa can be many times that."}, "notes": ["The remaining notes are on the crystal's structure and ground state.", "In our tests on compounds of Rh, Ir, Pd, Pt or Au with oxygen or a halogen, the gap in r²SCAN was typically 30 to 50% narrower than HSE06's, which may itself be too wide."], "structure": {"cell": {"a": 4.953, "c": 13.65}, "sites": [["Zn", "3a", 0, 0, 0], ["Pd", "3b", 0, 0, 0.5], ["F", "18f", 0.0102, 0.3594, 0.2485]], "relaxed_in": "r²SCAN", "starting_structure": "a measured one from the Crystallography Open Database"}, "values": {"gap_slope_with_pressure_meV_per_GPa": 41.9, "gap_slope_with_log_volume_eV": -1.6, "least_direct_gap_slope_with_log_volume_eV": -1.6, "hydrostatic_bulk_modulus_GPa": 38.3}, "ground_state": {"method": "r²SCAN", "program": "dft", "energy_above_hull_meV_per_atom": 0, "band_gap_eV": 2.16, "magnetic_order": "none"}, "notes_on_the_results": {"notes": ["With 2% less and more volume (steps of 0.02 in ln V), and the shape and atoms relaxed, the pressure changes by +0.83 and −0.70 GPa, which is a bulk modulus of 38.3 GPa. Each 1% of volume changes a by 0.51% and c by −0.02%.", "The r²SCAN gap changes by +30 meV when squeezed and by −34 meV when stretched, so dE/d ln V is −1.60 eV and dE/dP is 41.9 meV per GPa.", "The gap stays direct, so the least direct gap has nearly the same slope."]}, "run_times": {"this_property": ["r²SCAN relaxation in a fixed cell, 7 runs (8 atoms, 432 k-points): from 3 s (1 step) to 15 s (4 steps) on 16 vCPUs (AMD EPYC), summing to 48 s.", "r²SCAN single point with band energies, 3 runs (8 atoms, bands at 40 k-points): from 3 s to 5 s (both of those: 100 k-points) on 4 vCPUs (AMD EPYC), summing to 11 s.", "Together these used 14 vCPU-minutes."]}}